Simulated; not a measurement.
{"formula": "Ba2ScSbO6", "space_group": "Fm-3m", "property": "point defect", "of": {"defect": "O vacancy"}, "method": {"name": "HSE06 supercell at one k-point, with the atoms held where r²SCAN left them after a search in PBEsol, and corrected for its size", "program": "VASP 6.6.1, with our DFT code for the band gap and the permittivities, and pydefect 0.10.1 for the correction", "known_error": "Seven anion vacancies' levels were 0.5 eV from measured ones on average."}, "notes": ["Charges from +2 to 0 were calculated, in a supercell of 60 atoms whose images lie 10.1 Å apart. There, at one mean-value k-point, away from Γ, VASP relaxed seven defect structures with PBEsol, and then, with r²SCAN, the best at each charge that the defect held. A relaxation stops, often at its first step in the second functional, once it is predicted to gain under 4 meV more in the first or 8 meV in the second, and that gain is counted. One that runs out of steps may have up to 50 meV left. The size correction (after Kumagai and Oba) uses a static permittivity of 20.", "VASP then ran HSE06 on three of the defect's structures and on the perfect cell, with the atoms held. Those are the states that were stable in r²SCAN or might become so, and the hybrid hasn't tested any other charge. The valence-band top is the perfect cell's highest level, moved by r²SCAN's step from its k-point to the true top, and the gap of 5.3 eV is HSE06's by our DFT code. These values leave out spin–orbit coupling, which hardly changes the ground state's gap.", "The remaining notes are on the crystal's structure and ground state.", "The gap in r²SCAN is typically 20 to 30% too narrow, by our tests."], "caution": "Some of these results are doubtful; see the notes after them.", "values": {"host_band_gap_eV": 5.34, "stable_charges": [2, 0], "further_charges_may_be_stable": true, "transition_levels": [{"charges": "+2/0", "above_valence_band_eV": 2.42, "below_conduction_band_eV": 2.93}]}, "structure": {"cell": {"a": 8.221}, "sites": [["Ba", "8c", 0.25, 0.25, 0.25], ["Sc", "4a", 0, 0, 0], ["Sb", "4b", 0.5, 0.5, 0.5], ["O", "24e", 0.257, 0, 0]], "relaxed_in": "r²SCAN", "starting_structure": "a calculated one from the Materials Cloud three-dimensional crystals database, as copied in the data set Massive Atomic Diversity"}, "ground_state": {"method": "r²SCAN", "program": "our DFT code", "energy_above_hull_meV_per_atom": 0, "magnetic_order": "none"}, "notes_on_the_results": {"notes": ["As the Fermi level rises through the gap, the defect's charge goes from +2 to 0. (+2/0) lies 2.42 eV above the valence-band top and 2.93 eV below the conduction-band bottom. It takes more than one electron at once, but there the charge +1 lies 0.00 eV higher, so near that a negative U isn't shown. No negative state was found to be stable in the gap.", "Counting from the valence-band top, the study from r²SCAN's energies, in the same gap, has (+2/+1) at 2.33 eV; (+1/0) at 2.45 eV.", "At a charge of +2, its nearest Sb (at first 2.00 Å away) moves about 0.15 Å outwards, and its nearest Sc (at first 2.11 Å away) moves about 0.2 Å outwards. At a charge of 0, its nearest Sb (at first 2.00 Å away) moves about 0.15 Å inwards, and its nearest Sc (at first 2.11 Å away) moves about 0.15 Å outwards.", "No run was made at a negative charge, since the search stops where PBEsol shows no level of the defect's own for more electrons, so such a state isn't ruled out.", "HSE06 often makes so wide a gap too narrow, by a few tenths of an eV or, in the widest, by over 2 eV, so levels may lie further from one edge or both than is given, and one just inside the true gap may be missed."]}, "run_times": {"this_property": ["Our DFT code, HSE06 single point (10 atoms, 4×4×4 k-mesh): 12 s on 16 vCPUs (Intel Xeon).", "Our DFT code, r²SCAN single point with band energies (10 atoms, 5×5×5 k-mesh, bands at 4 k-points): 8 s on 4 vCPUs (Intel Xeon).", "Our DFT code, r²SCAN DFPT Γ-point phonons, permittivity and Born charges with their ground state (10 atoms, 4×4×4 k-mesh, further k-points of its own for the field's response): 37 s on 4 vCPUs (AMD EPYC).", "pydefect, finite-size charge corrections, 8 runs: 2 to 3 s each on 4 vCPUs, summing to 19 s.", "Its runs, timed or not, include those on the perfect crystal, and the semilocal search for the defect's structures."]}}